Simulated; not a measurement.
{"property": "capture of carriers at a defect's level", "host": "4H-SiC", "formula": "SiC", "space_group": "P6_3mc", "defect": "Be on a site of Si next to Ti on a site of Si", "symbol": "Be_Si–Ti_Si", "level": "(0/-1)", "lies_on": "the hexagonal site of Si and the quasi-cubic site of Si", "series": ["Capture at the levels of Be_Si–Ti_Si in 4H-SiC", "Capture at the (0/-1) level of Be_Si in 4H-SiC, alone and with a neighbouring defect", "Capture at the (0/-1) level of Ti_Si in 4H-SiC, alone and with a neighbouring defect"], "method": "Every value is calculated by DFT, and not measured, in our plane-wave PAW DFT code. Each is under its method's name: the screened hybrid HSE06; DD-r²SCAN, which is r²SCAN with a share of 1/ε∞ = 0.151 of unscreened exact exchange; the middle-range hybrid HISS; or plain r²SCAN, whose gap is too narrow. The cell has 160 sites, on r²SCAN's lattice, with a shifted 2×2×2 k-mesh and smooth cutoffs centred on 390 eV (HSE06, DD-r²SCAN, HISS and r²SCAN). Each charge's start came from a search of many sites, shapes and spins in r²SCAN and HSE06, on an earlier build. HSE06 relaxed those starts. To find two states that a downhill path joins, one charge's structure is then given the other charge and relaxed. Each method relaxed both states at those spins, and followed each along the line through the minima, with closed shells kept unpolarised. Lower electronic states were searched for at both minima's structures, and not at the other points. The points take a looser SCF tolerance than the default, which moved a test's energy by under 0.2 meV. Where the carrier leaves its orbital on the defect, the difference of the two curves is extended as a straight line. Levels have Kumagai and Oba's correction (Phys. Rev. B 89, 195205), and count from that method's own band edges. The ions beyond the cell are added, as a second vibration that a point charge displaces, to the relaxation energies, Huang–Rhys factors, light, barriers and cross-sections. Cross-sections follow Alkauskas, Yan and Van de Walle (Phys. Rev. B 90, 075202), on each method's anharmonic curves. All take HSE06's electron–phonon coupling with the bands within 26 meV of the edge, uncorrected for the cell's charge, and a point charge's Sommerfeld factor at HSE06's harmonic mean mass. That analysis is by our own code. There is no spin–orbit coupling, dispersion term, vibrational entropy or narrowing of the gap by vibrations.", "lab_check": {"result": "This kind missed most of the marks that were set before it was compared with measurements. Only its levels passed. The figures are HSE06's, mostly for Si, Ge and GaN, and no gate oxide or silicon nitride was checked.", "levels": "Passed in HSE06 and DD-r²SCAN, and missed in the other two. 55 of 57 were found, and missed by 0.13 eV on average (10% of the gap), and by up to 0.67. DD-r²SCAN's missed by 0.13, HISS's by 0.18 and r²SCAN's by 0.28. Differences within a host missed by 0.14 eV, which is 90% of their mean size, though those over 0.2 eV had the right sign in 93% of pairs. The only three in oxides (Ga₂O₃ and ZnO) were all about 0.4 eV too shallow (34 to 71% of their depth). HSE06's gaps of GaN and AlN are 8% too narrow, and the other hybrids' 5 to 16% too wide. Oxides' gaps may be further off.", "relaxation_energies": "Missed. 20 were too large by 0.17 eV on average (53% of the measured mean), as an offset and not a factor, and the other hybrids' were larger still. In GaN about 0.07 eV of that comes from how the measured ones are defined. Changes within a host were good to 28%, and those over 0.1 eV had the right sign in 96% of pairs. Ten phonon energies were 37% too low, largely as they leave out the ions beyond the cell.", "light": "Missed. All 16 energies were too low, by 0.45 eV on average (17%; DD-r²SCAN's missed by 12% and HISS's by 11%) and by up to 1.3 in ZnO, though changes over 0.2 eV within a host all had the right sign. Ten widths in GaN were within 11% on average, but their order was unreliable.", "cross_sections": "Missed badly. 30 of 44 got a value. The 16 that release under three times their relaxation energy were off by a median factor of 10, and by up to 10⁵. The other 14 were off by a median factor of about 6,000, and by up to 10¹⁰ or more, nearly all too low, as were all 7 at attractive centres.", "barriers": "Missed. The cross-sections' own had a value for only 11, which missed by 0.02 eV on average, or as much as their size. Of the 16 classical barriers on the curves, 8 were under 0.1 eV, and the rest were 0.12 to 2.3 eV. So a high barrier or a small cross-section here doesn't show that the real capture is slow."}, "known_error": "A random sample, of 69 levels of 25 defects, was repeated in HSE06 in a cell about twice as large, at one k-point. In gaps over 2 eV the levels moved by 0.3% of the gap on average, the relaxation energies by 1.5% of their mean and the barriers by 5% of theirs. In narrower gaps those were 1.3%, 7% and 27%, the last mostly in a few cases. Cross-sections typically moved under twofold, but at worst by over 10⁵ (in Ge). By the later, fuller set of those repeats, about one in nine distances between the minima, and one in seven Huang–Rhys factors, moved by 10% or more. Searching 26 crossings in all coordinates changed their barriers by about 20% of their mean, and lowered 5 by over 0.1 eV. In a small cell, VASP's HSE06 repeated 172 sums of the two relaxation energies to 0.3% of their mean in the wider gaps, and to 0.5% in the narrower. In one more it ended in another electronic state, and was 55% higher. A barrier that rests on an extended curve is rough. Searching 61 defects again, with three times the random moves, found a lower state at 7 of their 183 stable charges (4%).", "definitions": "Q is the mass-weighted distance along the straight line from the higher charge's minimum (x = 0) to the lower's (x = 1). A charge's relaxation energy is its energy at the other's structure above its own minimum. Its phonon energy is from the cell's curvature along Q about that minimum, and its Huang–Rhys factor counts the phonons in its relaxation. A barrier on the curves is the least classical energy at which the two states meet, with the carrier at its band's edge. Tunnelling or a crossing off the line can make a real activation energy far lower, and a repulsive centre's field adds to it. Marcus's is (released − λ)²/4λ, for the mean relaxation energy λ, where the two are within twofold. A capture is inverted if it releases more than the final charge's relaxation energy. Light's energies are vertical ones, between the level and that band's edge. They're given where they lie in the gap and both charges keep the carrier on the defect, and don't show that it glows. A width is at half height, for a Gaussian. It takes one vibration along the line for all those in the cell, and so is narrower than they would give wherever soft and stiff ones both take part. A cross-section is for direct capture by many phonons alone, into one final structure, and is the coefficient over √(3kT/m), with the density-of-states mass. It leaves out capture through excited or hydrogen-like states, other vibrations, Auger capture and light, so a real one can be far larger. The carrier is taken to be in its band, though many oxides trap holes by themselves. A host's atom between the sites, with an empty site beside it, has sometimes just swung aside by about 1 Å, with its bonds whole. A small v is a vacancy.", "notes_with_values_in_HSE06_unless_they_name_another_method": ["Some of these results are doubtful; see the notes after them."], "band_gap_eV": {"HSE06": 3.14, "DD-r²SCAN": 3.5, "HISS": 3.68, "r²SCAN": 2.61}, "level_above_valence_band_eV": {"HSE06": 0.42, "DD-r²SCAN": 0.55, "HISS": 0.58, "r²SCAN": 0.21}, "distance_between_the_minima_u½Å": {"HSE06": 0.98, "DD-r²SCAN": 1.01, "HISS": 1.11, "r²SCAN": 0.83}, "longest_move_of_an_atom_Å": {"HSE06": 0.2, "DD-r²SCAN": 0.21, "HISS": 0.24, "r²SCAN": 0.17}, "part_of_each_relaxation_energy_from_ions_beyond_the_cell_eV": 0.09, "states": [{"charge": 0, "net_spin_μB": 2, "structure_in_HSE06": "One Be lies on a 4-fold site of Si, with 4 C at 1.78 to 2.06 Å. One Ti lies on a 4-fold site of Si, with 4 C at 1.99 to 2.06 Å. Those two atoms are 2.82 Å apart.", "relaxation_is_a_rough_one_from_an_extended_curve_in": "r²SCAN", "relaxation_energy_eV": {"HSE06": 0.34, "DD-r²SCAN": 0.34, "HISS": 0.46, "r²SCAN": 0.22}, "phonon_energy_meV": {"HSE06": 45, "DD-r²SCAN": 44, "HISS": 51, "r²SCAN": 40}, "Huang_Rhys_factor": {"HSE06": 6.3, "DD-r²SCAN": 6.5, "HISS": 7.9, "r²SCAN": 4.1}}, {"charge": -1, "net_spin_μB": 1, "structure_in_HSE06": "One Be lies on a 4-fold site of Si, with 4 C at 1.81 to 2.26 Å. Those two atoms are 2.87 Å apart.", "relaxation_energy_eV": {"HSE06": 0.51, "DD-r²SCAN": 0.55, "HISS": 0.74, "r²SCAN": 0.35}, "phonon_energy_meV": {"HSE06": 69, "DD-r²SCAN": 72, "HISS": 78, "r²SCAN": 65}, "Huang_Rhys_factor": {"HSE06": 6.8, "DD-r²SCAN": 7.2, "HISS": 9.1, "r²SCAN": 4.7}}], "electron_capture": {"reaction": "Be_Si–Ti_Si(0) + e⁻ → Be_Si–Ti_Si(-1)", "centre": "neutral", "energy_released_eV": {"HSE06": 2.72, "DD-r²SCAN": 2.95, "HISS": 3.1, "r²SCAN": 2.4}, "barrier_rests_on_an_extended_curve_in": "HSE06, DD-r²SCAN, HISS and r²SCAN", "barrier_on_the_curves_eV": {"r²SCAN": "over 2.5"}, "Marcus's_barrier_eV": {"HSE06": "over 2.5", "DD-r²SCAN": "over 2.5", "HISS": "over 2.5", "r²SCAN": "over 2.5"}, "emitted_light_eV": {"HSE06": 2.21, "DD-r²SCAN": 2.4, "HISS": 2.36, "r²SCAN": 2.05}, "its_width_at_0_K_eV": {"HISS": 0.48}, "absorbed_light_that_frees_the_carrier_eV": {"HSE06": 3.06, "DD-r²SCAN": 3.3, "HISS": 3.56}, "doubts_on_the_cross_section": "In HSE06 the capture releases over three times its relaxation energy, where one vibration gives far too little, and other routes usually take over.", "direct_multiphonon_cross_section_at_300_K_cm²": {"HSE06": "under 1e-24", "DD-r²SCAN": "under 1e-24", "HISS": "under 1e-24", "r²SCAN": "under 1e-24"}, "in_HSE06": {"coupling_eV_per_u½Å": 0.015, "coupling_taken_at": "Be_Si–Ti_Si(-1)", "Sommerfeld_factor_at_300_K": 1.0}}, "hole_capture": {"reaction": "Be_Si–Ti_Si(-1) + h⁺ → Be_Si–Ti_Si(0)", "centre": "attractive", "energy_released_eV": {"HSE06": 0.42, "DD-r²SCAN": 0.55, "HISS": 0.58, "r²SCAN": 0.21}, "barrier_rests_on_an_extended_curve_in": "HSE06, DD-r²SCAN, HISS and r²SCAN", "barrier_on_the_curves_eV": {"HSE06": 0.01, "DD-r²SCAN": 0.05, "HISS": 0.02, "r²SCAN": 0.0}, "Marcus's_barrier_eV": {"HSE06": 0.0, "DD-r²SCAN": 0.01, "HISS": 0.0, "r²SCAN": 0.01}, "emitted_light_eV": {"HSE06": 0.08, "DD-r²SCAN": 0.21, "HISS": 0.12}, "absorbed_light_that_frees_the_carrier_eV": {"HSE06": 0.93, "DD-r²SCAN": 1.1, "HISS": 1.32, "r²SCAN": 0.56}, "doubts_on_the_cross_section": "The coupling was taken at a minimum beyond the stretch over which the curves follow one orbital, so it may be another orbital's. A value over 2.6e-14 cm² passes what s-wave scattering allows at 300 K, so it only shows that the capture is very fast.", "direct_multiphonon_cross_section_at_300_K_cm²": {"HSE06": 5.8e-13, "DD-r²SCAN": 3.2e-13, "HISS": 6.2e-13, "r²SCAN": 5.3e-13}, "its_range_among_the_hybrids_in_decades": 0.3, "in_HSE06": {"coupling_eV_per_u½Å": 0.1, "coupling_taken_at": "Be_Si–Ti_Si(0)", "Sommerfeld_factor_at_300_K": 13.0, "coefficient_at_300_K_cm³_per_s": 5.3e-06, "cross_section_cm²": {"150 K": 1.2e-12, "450 K": 3.8e-13}, "its_activation_energy_near_300_K_eV": -0.03}}, "agreement_between_methods": {"the_level_lies": {"in the gap's lower half": "HSE06, DD-r²SCAN, HISS and r²SCAN"}, "the_lower_barrier_on_the_curves_is": {"the hole's": "HSE06, DD-r²SCAN, HISS and r²SCAN"}, "the_electron's_capture_is": {"inverted": "HSE06, DD-r²SCAN, HISS and r²SCAN"}, "the_hole's_capture_is": {"inverted": "HSE06, DD-r²SCAN and HISS", "not inverted": "r²SCAN"}, "range_of_λ_among_the_hybrids_as_percent_of_its_mean": 36}, "atoms_in_HSE06": {"orbital_that_takes_the_carrier": "By Löwdin's projections at x = 0.5 and one k-point, which can make like atoms differ, it has 31% on C6 (mostly p), 17% on C1 (mostly p) and 8% on Ti1 (mostly d), and 7% on the half of the atoms that is furthest from the defect.", "bonds_and_near_distances_that_change_most_Å_from_0_to_-1": ["C6–Be1 2.057 → 1.810", "C5–Be1 2.057 → 2.261", "C1–C5 3.03 → 3.15", "C1–Ti1 2.005 → 1.948", "C2–Be1 1.786 → 1.837", "C1–Be1 1.784 → 1.824", "C1–Si1 1.856 → 1.828"], "columns": "atom | place at x = 0, in Å from the defect's middle | move to x = 1, in Å | moments at x = 0 and 1, in μB | Bader charges likewise", "nearest_atoms": ["Be1 | 0.69 0.40 -1.16 | -0.06 0.19 0.01 | 0.11 0.05 | 1.64 1.65", "Ti1 | -0.69 -0.40 1.16 | -0.01 -0.01 0.02 | 0.11 0.02 | 1.89 1.88", "C1 | 0.97 0.56 0.59 | -0.06 -0.04 0.06 | 0.23 0.04 | -2.44 -2.56", "C2 | -0.75 -0.43 -1.82 | 0.00 -0.01 0.01 | 0.07 0.03 | -2.84 -2.87", "C3 | -2.38 0.52 0.64 | -0.01 0.01 -0.01 | 0.01 0.00 | -2.62 -2.65", "C4 | -0.74 -2.32 0.64 | 0.01 -0.02 0.00 | 0.01 0.00 | -2.62 -2.65", "C5 | 2.42 -0.46 -1.87 | 0.05 -0.04 -0.02 | 0.38 0.46 | -2.48 -2.36", "C6 | 0.81 2.33 -1.87 | -0.01 -0.08 0.02 | 0.37 0.03 | -2.48 -2.88", "C7 | -0.73 -0.42 3.22 | 0.00 0.00 0.02 | 0.00 0.00 | -2.64 -2.66", "Si1 | 2.38 -0.42 1.30 | -0.03 0.01 -0.01 | 0.02 0.01 | 2.86 2.87"]}, "curves_in_HSE06": {"columns": "x | Q in u½Å | the cell's energy in eV above its own minimum, of Be_Si–Ti_Si(0) | of Be_Si–Ti_Si(-1). Brackets mark a point that the curve leaves out, as one charge's electrons are changing their state there or before it, and a dash one that wasn't obtained.", "points": ["-3.01 | -2.94 | 2.633 | –", "-2.37 | -2.31 | 1.469 | –", "-1.64 | -1.60 | 0.632 | –", "-0.76 | -0.75 | 0.131 | (0.523)", "0.00 | 0.00 | 0.000 | (0.417)", "0.25 | 0.24 | 0.015 | 0.262", "0.50 | 0.49 | 0.061 | 0.123", "0.75 | 0.73 | 0.139 | 0.032", "1.00 | 0.98 | 0.250 | 0.000", "1.53 | 1.49 | (0.519) | 0.167", "1.98 | 1.93 | – | 0.635", "2.41 | 2.35 | – | 1.437", "2.82 | 2.76 | – | 2.642"]}, "host_crystal": {"primitive_cell_Å": ["3.0779 0.0000 0.0000", "-1.5390 2.6655 0.0000", "0.0000 0.0000 10.0772"], "supercell_matrix": [[0, 4, 0], [2, -1, -1], [-5, -2, 0]], "nearest_image_Å": 12.3, "means_over_directions_in_r²SCAN": {"optical_permittivity": 6.64, "static_permittivity": 10.0, "mean_longitudinal_optical_phonon_meV": 121}, "masses_of_one_band_and_valley_in_HSE06": {"electron": {"density_of_states": 0.35, "harmonic_mean": 0.34}, "hole": {"density_of_states": 1.6, "harmonic_mean": 0.68}}}, "notes_on_the_results": {"notes_with_values_in_HSE06_unless_they_name_another_method": ["In the search for starts Be_Si–Ti_Si(0) had another spin within 0.1 eV, so its spin is undecided.", "In HSE06, DD-r²SCAN and r²SCAN the carrier changes its orbital on the defect between the minima. The curves keep to one orbital, so barriers beyond that change are less sure."]}, "run_times": ["HSE06 relaxation and search for lower electronic states in our DFT code, 2 runs (160 atoms): 32 to 38 s each on one H100.", "HSE06 relaxation and search for lower electronic states in our DFT code (160 atoms): 518 s on 32 vCPUs (AMD EPYC 9755).", "HSE06 in our DFT code: both charges' relaxations, the points of both curves, and the searches for lower electronic states (160 atoms): 211 s on one H100.", "HSE06 relaxation of the perfect supercell, and band edges in the primitive cell, in our DFT code (160 atoms): 12 s on one H200.", "HSE06 electron–phonon couplings with the band edges in our DFT code (160 atoms): 119 s on one H100.", "DD-r²SCAN in our DFT code: both charges' relaxations, the points of both curves, and the searches for lower electronic states (160 atoms): 303 s on one H100.", "DD-r²SCAN relaxation of the perfect supercell, and band edges in the primitive cell, in our DFT code (160 atoms): 15 s on one H100.", "HISS in our DFT code: both charges' relaxations, the points of both curves, and the searches for lower electronic states (160 atoms): 305 s on one H100.", "HISS relaxation of the perfect supercell, and band edges in the primitive cell, in our DFT code (160 atoms): 33 s on one H200.", "r²SCAN in our DFT code: both charges' relaxations, the points of both curves, and the searches for lower electronic states (160 atoms): 1,223 s on 32 vCPUs (AMD EPYC 9755).", "r²SCAN relaxation of the perfect supercell, and band edges in the primitive cell, in our DFT code (160 atoms): 17 s on 32 vCPUs (AMD EPYC)."]}